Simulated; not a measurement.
{"formula": "AlVF6", "space_group": "R-3", "property": "magnetic ordering temperature, exchange couplings and magnons", "method": {"name": "r²SCAN+U (U = 1 eV on V) fit to collinear orders' energies, with a classical Monte Carlo", "program": "The DFT code and UppASD 6.0.2", "known_error": "On oxides and fluorides with a U it was mostly too low, and came within a quarter of the measured ordering temperature for 7 of 9 in our first test but only 1 of 11 in a second, where it gave 0.1 to 2 times the measured one, and it was far too high for a ferromagnetic iodide."}, "notes": ["These values belong to the calculated collinear order, which may well not be the real one, and another order would have others.", "The couplings are from the energies of collinear orders, with the relaxed crystal held. 20 runs were made, in cells of up to 32 atoms. The k-meshes have 25 to 60 points.", "The Curie–Weiss temperature is much rougher than an ordering temperature, and can have the wrong sign where couplings compete.", "A coupling's neighbours are the number of such pairs that an atom of its first site has, on average.", "With the same couplings, quantum spins S would have mean-field and Curie–Weiss temperatures (S + 1)/S times as large as these classical ones.", "With a U the couplings and magnons may still be too strong. Classical spins order too low, which can hide that in the temperature.", "The remaining notes are on the crystal's structure and ground state.", "In our tests on five chlorides and bromides, the gap in r²SCAN with a U was up to 1.5 eV too narrow. We have tested no fluoride, whose gap may be several eV too narrow.", "r²SCAN+U can choose the wrong magnetic order, or give one to a crystal that really has none."], "caution": "The crystal's structure or ground state is in some doubt; see the notes after the results.", "structure": {"cell": {"a": 4.979, "c": 12.985}, "sites": [["Al", "3a", 0, 0, 0], ["V", "3b", 0, 0, 0.5], ["F", "18f", 0.0134, 0.4019, 0.7468]], "relaxed_in": "r²SCAN+U (U = 1 eV on V)", "starting_structure": "a calculated one from the Alexandria database"}, "values": {"curie_temperature_K": 1.8, "mean_field_temperature_K": 2.3, "curie_weiss_temperature_K": 2.3, "model_keeps_the_order": true, "magnon_bandwidth_meV": 0.78, "spin_wave_stiffness_meV_Å2": 2.5, "exchange_stiffness_pJ_per_m": 0.02, "mean_spins_with_what_they_induce_μB": {"V": 2.0}, "chief_couplings": [{"pair": "V–V", "distance_Å": 4.98, "neighbours": 6, "J_meV": 0.04}, {"pair": "V–V", "distance_Å": 5.2, "neighbours": 6, "J_meV": 0.06}, {"pair": "V–V", "distance_Å": 7.2, "neighbours": 6, "J_meV": 0.0}, {"pair": "V–V", "distance_Å": 8.62, "neighbours": 6, "J_meV": 0.0}]}, "ground_state": {"method": "r²SCAN+U", "program": "dft", "energy_above_hull_meV_per_atom": 5, "magnetic_order": "ferromagnetic", "kind_of_order_is_decided_in_this_method": false}, "notes_on_the_results": {"notes": ["They are fitted to E = −Σ J e·e over pairs of unit vectors, so a positive J favours parallel spins. There are 7 couplings, out to 9.1 Å, which take in those of longer bonds. Of the couplings, 3 are too small to tell from none, and taken as none. The fit misses the energies by 0.00 meV per spin, where those energies span 0.39 meV per spin.", "All of one atom's couplings add up to: V +0.58 meV.", "In the model this order is stable against every small turn, so no spiral, canting or other order lies lower.", "The magnons are from linear spin-wave theory without anisotropy. Their stiffness is the geometric mean of three principal values that run from 2.2 to 3.3 meV Å².", "The remaining notes are on the crystal's structure and ground state.", "The magnetic order is undecided, since the lowest states are too close to rank with confidence.", "The gap depends on the order: in r²SCAN+U and on the same k-points, another state, with opposed spins and no net moment, has a gap that is 0.05 eV wider."]}, "run_times": {"this_property": ["r²SCAN+U single point, 4 runs (spin-polarised): from 8 s (16 atoms, 50 k-points) to 16 s (32 atoms, 25 k-points) on 4 vCPUs (AMD EPYC), summing to 46 s.", "r²SCAN+U single point, 16 runs (spin-polarised): from 8 s (16 atoms, 60 k-points) to 20 s (32 atoms, 30 k-points) on 16 vCPUs (AMD EPYC), summing to 3.3 min.", "UppASD, classical Heisenberg Monte Carlo temperature scan with the model's ground state and spin waves (1 spin and 12 couplings per cell, supercells of some thousands of spins): 21 s on 16 vCPUs (AMD EPYC).", "Together these used 62 vCPU-minutes."]}}